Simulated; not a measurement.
{"fragment": "HCl", "formula": "HCl", "covered_by": "Cl*, 6 in the cell, or 4.8 a nm²", "face": "tetragonal MoSi₂(112)", "about": "Part of a network of reactions for the thermal atomic layer deposition of MoSi2 on itself. The slab was cut from the crystal at rev-vdW-DF2's lattice (a = 3.215, c = 7.867 Å), and is 8.3 Å thick, with its lowest 57% of atoms held and Si outermost. In rev-vdW-DF2 it had the lowest surface energy of 19 endings of 9 low-index faces that aren't polar, each in its smallest cell, at chemical potentials midway between those of the film's equilibria with its two neighbouring solids. In rev-vdW-DF2's tests of this slab with Cl, CO and an adatom, a finer k-mesh than the energies' moved an energy of adsorption by up to 0.02 eV (1.8%), a wider cell (where the site was the same) by 0.03 eV (2.3%), and more held layers by 0.09 eV (7.4%), where the percentages are of those energies' mean size. Its outer atoms shift off their symmetric places, in patterns that lie within 0.02 eV a cell of one another. The film is taken to be this form of the crystal, though it may grow in another, or be amorphous.", "method": "Plane-wave PAW DFT in our DFT code. rev-vdW-DF2 made the structures and vibrations, from starts that learned potentials proposed, and r²SCAN+rVV10, optB88-vdW and RPBE are single points on those structures. optB88-vdW is close kin to rev-vdW-DF2, so their agreement shows little. RPBE has no dispersion, so it binds large fragments too weakly, to the slab and to each other. A star marks what is adsorbed. Energies are electronic, with no zero-point energy unless they say so. PET-MAD ran with D3 dispersion. The slab is Mo24Si60, with its lowest 48 atoms held, in a cell of 1.24 nm² by 25 Å, with a dipole correction. Its k-mesh is 2×2 shifted for structures and 3×3 for energies, which are extrapolated from a Gaussian smearing of 0.2 eV. Each energy had a search for lower electronic states. rev-vdW-DF2's also tested for a magnet, and the other methods have spin only where it found one. In a bond or a structure the slab's atoms are marked (s) and the layer's (l), and z is from the slab's highest atom under the layer alone. Atoms count as bonded within 1.22 times the sum of their covalent radii plus 0.1 Å, and hollows of different stacking aren't told apart. Wavenumbers are with the slab held still, so by the reduced mass the stretch of a bond to one of its atoms is too low, by up to about half where that atom is much the lighter. The layer is held still too, so the stretch of a heavy atom's bond to one of its light atoms can be several times too low. The layer's copies are spectators, and whatever the equation names is added to them. Every structure has that same count, which stay whole on the slab but are arranged anew, and its energy is taken against the layer alone, as its own search arranged it, which needn't be the lowest way. What is added can squeeze the spectators into the rest of a small cell, which can cost more than on a wide face at this coverage. Only a metal atom that is added, bare or in a complex, may bond to spectators, and not if one of its ligands is their like. Any other bond to one counts as another species, and so as another step. Whether such a layer would form, or last at a process's temperature, isn't tested here.", "the_layer_alone_in_rev-vdW-DF2": {"copies_by_their_bonds": {"Cl to 1 Si": 6}}, "known_errors": ["Against 9 binding energies of H, O and small molecules on Ru, Rh and Ir, derived from measurements, the mean absolute error was 0.33 eV (29% of the mean size) in rev-vdW-DF2, 0.49 (43%) in r²SCAN+rVV10, 0.33 (29%) in optB88-vdW and 0.29 (25%) in RPBE. In rev-vdW-DF2, all of them were too strong. RPBE's error is mostly that of NH₃ and two alkanes, which it binds too weakly or not at all. In rev-vdW-DF2, 7 differences between them of over 0.2 eV (0.61 on average) were 25% off, and 100% had the right sign. So rev-vdW-DF2 missed our pass mark (0.2 eV and 25%, with differences under 50% off and 85% right in sign). Trends between faces are barely tested. No measured case had a halogen, a precursor or a large ligand, or was on Mo or a compound.", "That check is of clean faces. Among spectators only two values were checked, water's binding among O on Ru and CO's barrier to burning among O on Rh (with 0.44 of a layer, against the measured 0.5), and the mean absolute error was 0.18 eV (20% of the mean size) in rev-vdW-DF2, 0.33 (37%) in r²SCAN+rVV10, 0.18 (21%) in optB88-vdW and 0.27 (30%) in RPBE. These are too few for a pass.", "A lower arrangement may exist. A fragment that is no step's reactant has seldom had such a start.", "Of 161 random states and tops on covered faces, a search twice as long from another seed found one lower by over 0.1 eV for 29 (18%), by 1.12 eV at most, and only a higher one for 25. It found one for 1 of the 2 that had none.", "In 14 random cases with no spin in the narrower cells, VASP's r²SCAN+rVV10 gave the saddles' heights over their two ends within 0.008 eV of this program's on average (1.0% of their mean size), and 0.04 eV at worst."], "search": "The learned potential PET-MAD relaxed 68 starts, and then 32 changes to the lowest. Some were set aside, as a spectator rose out of contact with the slab (2 starts); it broke up (1 start). Another learned potential relaxed the lowest again. DFT relaxed 5 of the proposed structures.", "reaction": "HCl(g) → HCl*", "its_energy_eV": {"covered": {"rev-vdW-DF2": -0.23, "r²SCAN+rVV10": -0.24, "optB88-vdW": -0.28, "RPBE": 0.3, "range": "0.58 eV, 221% of their mean size (0.05 eV without RPBE)", "signs": "differ, but only by RPBE's"}, "clean": {"rev-vdW-DF2": -0.27, "r²SCAN+rVV10": -0.29, "optB88-vdW": -0.3, "RPBE": 0.01}}, "rise_from_the_clean_face_eV": {"rev-vdW-DF2": 0.04, "r²SCAN+rVV10": 0.05, "optB88-vdW": 0.03, "RPBE": 0.28, "range": "0.25 eV, of values near zero (0.02 eV without RPBE)", "signs": "too near zero to tell"}, "in_rev-vdW-DF2": {"bonded": "no bond to the slab", "bonded_on_the_clean_face": "no bond to the slab", "bonds_to_the_slab_Å": "none, and the nearest contact is 3.25 Å", "own_bonds_Å": {"Cl1–H2": 1.31}, "bader_charge_e": -0.01, "bader_charges_e": {"Cl1": -0.32, "H2": 0.3}, "work_function_eV": {"the_layer_alone": 5.84, "with_it": 5.83}, "wavenumbers_cm-1": "55 90 101 314 431 2604", "to_the_nearest_spectators_Å": ["H2–Cl(l) 2.25", "Cl1–Cl(l) 3.32", "Cl1–Cl(l) 3.51"], "structure_Å": "Cl1 0.00 0.00 2.54; H2 0.10 -1.30 2.48; Cl(l) 0.01 -3.53 2.11; Cl(l) -0.06 3.28 2.07; Cl(l) 3.47 -0.21 2.07"}, "run_times": ["a search for a fragment's layers with the learned potential PET-MAD (102 atoms): 1,778 s on 16 vCPUs (AMD EPYC).", "anneals by molecular dynamics, and relaxations with a learned potential, and not DFT (90 atoms): 94 s on one shared H100.", "relaxations with a learned potential, and not DFT, 2 runs (90 to 92 atoms): 1 to 2 s each on one shared H100.", "rev-vdW-DF2 relaxation of a slab in our DFT code, 9 runs (90 to 92 atoms): 42 to 126 s each on 16 vCPUs (AMD EPYC, Intel Xeon).", "rev-vdW-DF2 single point on a slab in our DFT code, with a search for lower electronic states, 3 runs (90 to 92 atoms): 78 to 847 s each on 16 vCPUs (AMD EPYC, Intel Xeon).", "a search for a fragment's poses with the learned potential PET-MAD (86 atoms): 168 s on 16 vCPUs (AMD EPYC).", "a search for a fragment's poses among spectators with the learned potential PET-MAD (92 atoms): 218 s on 16 vCPUs (Intel Xeon).", "r²SCAN+rVV10 single point on a slab in our DFT code, with a search for lower electronic states, 2 runs (90 to 92 atoms): 88 to 102 s each on 16 vCPUs (AMD EPYC).", "optB88-vdW single point on a slab in our DFT code, with a search for lower electronic states, 2 runs (90 to 92 atoms): 33 to 37 s each on 16 vCPUs (AMD EPYC).", "RPBE single point on a slab in our DFT code, with a search for lower electronic states, 2 runs (90 to 92 atoms): 20 to 36 s each on 16 vCPUs (AMD EPYC).", "rev-vdW-DF2 force constants of an adsorbate by finite differences in our DFT code (92 atoms): 144 s on 16 vCPUs (AMD EPYC)."]}